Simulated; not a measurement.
{"material": "amorphous SiO₂/largely crystalline HfO₂ with an oxide layer of 75% Ta and 25% Cs", "family": "dipole layers between amorphous silica and largely crystalline hafnia", "design": {"dopant": "Ta", "codopant": "Cs", "share": 25}, "added_cations_1e14_per_cm2": {"Cs": 1.81, "Ta": 5.44}, "method": "Learned potentials made this structure. NEP89 quenched the two films, and PET-MAD relaxed them, and then, with every mass set to 25 u, melted the middle of the stack at 5000 K, held it at 3200 K for 4.5 ps, cooled it to 1400 K in 9 ps and then to 100 K, and relaxed it. r²SCAN at 500 eV (PAW, Γ point, dipole correction) then relaxed it for up to 12 steps, towards 0.12 eV/Å. Atoms tagged 0 stayed where the potentials put them, and those tagged 2 moved as one body. The undoped stacks' and crystalline oxides' values were calculated beforehand in the DFT code, with the same PAW files. A threshold shift is the vacuum step of a blank, which is the same stack with a layer of HfO₂, less this stack's.", "check_against_measurements": "This method missed its check: for six elements, differences between mean shifts were 0.32 V off, where 0.25 was allowed and predicting no change gives 0.44. That supports a large change's direction, and not its size. The other quantities are unchecked. No measured shift was compared for Cs.", "limits": "There is no silicon channel, gate metal or fixed charge, and the layer was put at the interface by hand. The potentials have no explicit long-range electrostatics. PET-MAD's energies favour large dipoles more than r²SCAN's do, so it probably exaggerates differences between layers. The slab's free faces can set its gap. The melt's height is fixed by an assumed volume for each oxide, which the added thickness mostly repeats.", "note": "This is one small glass. Its step scatters from glass to glass by 0.6 to 1.2 V, depending on the layer, so only the mean of many is a prediction. A state's shares are as the DFT code divides it among the atoms, and another division would give other shares.", "zero_of_the_shifts": "The blank only adds HfO₂ to HfO₂, which should shift nothing, yet its vacuum step lies 0.26 ± 0.05 V from that of the stack with no layer, for an unknown cause. So the zero of these shifts is unsure by about that much, and those from the blank were mostly more negative than the measured ones.", "threshold_shift_of_all_cells_V": {"mean": -0.837, "standard_error": 0.093, "cells": 128, "mean_from_the_stack_with_no_layer": -0.572}, "r2SCAN": {"vacuum_step_hafnia_less_silica_eV": -1.297, "slab_gap_eV": 4.015, "highest_filled_state_shares": {"O": 0.94, "Si": 0.0, "Hf": 0.05, "Cs": 0.0, "Ta": 0.0}, "lowest_empty_state_shares": {"O": 0.34, "Si": 0.01, "Hf": 0.09, "Cs": 0.0, "Ta": 0.57}, "threshold_shift_V": 0.549, "largest_force_left_eV_per_angstrom": 0.102, "dopants": {"Cs": {"effective_coordination_number": 6.27, "oxygen_bond_angstrom": 3.295, "share_of_its_oxygens_on_Si": 0.19, "share_of_its_oxygens_on_Hf": 0.75}, "Ta": {"effective_coordination_number": 4.86, "oxygen_bond_angstrom": 1.93, "share_of_its_oxygens_on_Si": 0.14, "share_of_its_oxygens_on_Hf": 0.71}}, "Si_O_Si_bridges": 46, "oxygens_on_one_Si": 5, "O_O_bonds": 0}, "structure_from_the_learned_potentials": {"cell_angstrom": [10.5, 10.5, 30.0], "elements": "O Si Si O Si Si O O O O O O O O Si Si O Si O O Si O Si O O O O O O O O O Si Si Si Si O Si O O O O O O O O O Si Si Si O O Si O Si Si Si O O Si O Si O O O O O O O O Si O O O O Hf O Hf Hf O O Hf O O Hf O O O O O O O O O Hf O O O O Hf Hf O Hf Hf Hf O O Hf O Hf O O Hf Hf Hf O Hf O Hf Hf O Hf O O O O O O O O O O O O Hf O O Hf O O Hf Hf O O O Cs O O O O O Ta O O Cs Ta Ta O O O O O O Ta Ta O Ta O", "tags": "001111010100100111101010100001111000001110011111100001000101111000001001212112212111211222221112121212211222212222211212111111122121111222211212111111111111111111111111", "positions_angstrom": [[3.792, 8.636, 7.71], [7.759, 6.128, 5.977], [9.617, 1.289, 9.552], [5.097, 9.34, 12.279], [10.376, 8.826, 8.938], [2.138, 9.373, 10.941], [2.529, 9.743, 5.78], [4.151, 5.254, 9.925], [0.84, 8.974, 7.584], [9.59, 7.406, 9.001], [9.82, 1.981, 8.112], [0.315, 0.647, 6.092], [0.865, 8.758, 10.219], [5.934, 2.507, 5.686], [5.158, 8.145, 8.451], [5.615, 0.334, 11.862], [6.882, 2.653, 14.569], [3.196, 1.111, 9.101], [4.417, 1.398, 12.113], [5.305, 6.587, 8.068], [0.97, 1.206, 12.132], [7.894, 6.068, 7.588], [5.071, 5.094, 11.261], [7.062, 10.428, 5.64], [6.334, 2.996, 9.834], [6.581, 5.103, 5.528], [7.075, 1.338, 7.838], [5.059, 8.904, 5.403], [7.426, 7.683, 5.568], [5.21, 8.228, 10.028], [2.955, 8.068, 11.457], [6.148, 0.436, 10.336], [7.742, 3.716, 10.552], [0.003, 4.905, 6.115], [1.467, 10.311, 6.865], [2.9, 5.617, 5.91], [6.392, 8.9, 7.708], [5.436, 4.038, 5.994], [4.138, 4.003, 12.064], [4.971, 6.588, 12.1], [8.51, 2.172, 10.287], [0.161, 3.307, 5.962], [8.515, 2.015, 5.789], [6.629, 4.944, 11.085], [1.744, 10.274, 12.22], [0.376, 1.322, 10.635], [3.03, 2.404, 10.09], [6.768, 1.058, 14.513], [6.104, 1.562, 9.118], [7.073, 1.446, 6.22], [10.377, 5.223, 7.714], [4.625, 1.343, 8.418], [3.629, 8.592, 6.074], [8.723, 4.787, 9.703], [6.535, 8.962, 6.069], [9.963, 1.967, 6.492], [4.356, 5.309, 8.333], [2.003, 2.436, 12.448], [9.2, 5.596, 5.394], [3.434, 2.591, 11.662], [3.125, 10.266, 10.023], [4.566, 8.064, 11.474], [9.456, 10.167, 9.195], [1.372, 5.433, 5.442], [4.016, 4.548, 5.322], [2.956, 5.472, 7.535], [5.168, 4.098, 7.609], [2.117, 0.875, 7.939], [7.76, 8.866, 16.846], [3.246, 7.139, 5.502], [9.157, 5.873, 8.567], [6.754, 0.64, 12.954], [4.293, 7.501, 24.678], [4.364, 1.158, 20.907], [0.796, 10.315, 24.633], [5.966, 10.325, 20.514], [4.244, 9.164, 20.952], [0.795, 3.695, 23.143], [4.296, 8.947, 23.156], [7.878, 4.07, 20.884], [6.047, 5.11, 22.661], [2.549, 5.337, 20.608], [6.425, 6.559, 16.067], [10.446, 1.072, 13.385], [4.294, 3.694, 23.145], [10.041, 1.444, 19.265], [2.9, 4.387, 18.878], [6.047, 10.36, 22.671], [0.794, 5.061, 24.618], [7.793, 10.314, 24.632], [7.797, 5.062, 24.618], [2.545, 5.109, 22.662], [8.894, 5.682, 14.833], [8.915, 6.653, 17.334], [2.629, 10.366, 20.591], [7.792, 2.257, 24.674], [0.644, 3.024, 17.224], [7.792, 7.502, 24.676], [4.276, 3.838, 21.01], [6.044, 6.357, 24.248], [9.811, 4.575, 16.657], [4.293, 2.255, 24.676], [0.795, 8.949, 23.158], [6.154, 4.937, 17.295], [6.584, 0.004, 17.312], [2.546, 2.58, 22.86], [9.545, 7.834, 22.866], [7.795, 8.948, 23.156], [9.544, 10.361, 22.676], [5.864, 5.142, 20.523], [6.044, 7.834, 22.865], [2.544, 10.361, 22.673], [9.544, 6.356, 24.248], [9.543, 1.113, 24.257], [2.544, 6.356, 24.248], [0.5, 0.467, 16.44], [8.16, 2.708, 19.079], [0.795, 2.257, 24.672], [9.38, 10.35, 20.537], [6.044, 1.11, 24.254], [7.839, 3.964, 17.152], [8.398, 7.571, 15.477], [7.743, 9.224, 21.104], [7.659, 1.194, 20.375], [7.044, 8.009, 14.026], [5.917, 3.614, 19.013], [2.151, 1.785, 19.905], [9.544, 2.582, 22.862], [4.299, 10.313, 24.63], [9.52, 3.328, 15.025], [4.296, 5.06, 24.618], [1.166, 5.393, 16.357], [0.793, 4.016, 21.097], [0.774, 9.596, 21.059], [2.51, 4.052, 17.011], [9.545, 5.109, 22.66], [6.043, 2.581, 22.861], [7.793, 3.696, 23.143], [2.545, 7.835, 22.866], [4.252, 6.333, 20.519], [4.128, 2.414, 19.386], [2.544, 1.112, 24.255], [6.454, 9.042, 18.891], [0.795, 7.501, 24.677], [5.294, 0.81, 18.669], [1.483, 6.018, 13.354], [9.617, 4.301, 18.906], [7.844, 1.379, 17.652], [5.71, 0.426, 15.539], [0.843, 6.362, 20.183], [1.947, 10.132, 18.625], [9.834, 5.242, 20.534], [8.412, 3.712, 12.189], [8.594, 6.692, 20.195], [3.241, 7.801, 17.432], [9.992, 0.131, 14.959], [8.08, 4.02, 13.984], [9.332, 9.057, 19.013], [3.974, 7.164, 14.61], [4.384, 4.507, 16.486], [6.394, 5.025, 13.85], [2.983, 2.093, 17.555], [9.954, 8.788, 14.784], [8.027, 7.788, 18.701], [5.688, 6.727, 14.301], [8.201, 0.482, 15.108], [1.215, 1.338, 18.197], [6.426, 6.214, 18.826]]}, "structure_after_r2SCAN": {"cell_angstrom": [10.5, 10.5, 30.0], "elements": "O Si Si O Si Si O O O O O O O O Si Si O Si O O Si O Si O O O O O O O O O Si Si Si Si O Si O O O O O O O O O Si Si Si O O Si O Si Si Si O O Si O Si O O O O O O O O Si O O O O Hf O Hf Hf O O Hf O O Hf O O O O O O O O O Hf O O O O Hf Hf O Hf Hf Hf O O Hf O Hf O O Hf Hf Hf O Hf O Hf Hf O Hf O O O O O O O O O O O O Hf O O Hf O O Hf Hf O O O Cs O O O O O Ta O O Cs Ta Ta O O O O O O Ta Ta O Ta O", "tags": "001111010100100111101010100001111000001110011111100001000101111000001001212112212111211222221112121212211222212222211212111111122121111222211212111111111111111111111111", "positions_angstrom": [[3.792, 8.636, 7.71], [7.759, 6.128, 5.977], [9.62, 1.294, 9.557], [5.068, 9.343, 12.26], [10.369, 8.833, 8.931], [2.136, 9.369, 10.925], [2.529, 9.743, 5.78], [4.132, 5.253, 9.919], [0.84, 8.974, 7.584], [9.589, 7.41, 8.99], [9.82, 1.981, 8.112], [0.315, 0.647, 6.092], [0.852, 8.768, 10.214], [5.934, 2.507, 5.686], [5.158, 8.145, 8.451], [5.625, 0.317, 11.837], [6.751, 2.674, 14.484], [3.196, 1.11, 9.1], [4.444, 1.399, 12.083], [5.305, 6.587, 8.068], [0.971, 1.182, 12.132], [7.894, 6.068, 7.588], [5.044, 5.099, 11.26], [7.062, 10.428, 5.64], [6.345, 2.978, 9.839], [6.581, 5.103, 5.528], [7.075, 1.338, 7.838], [5.059, 8.904, 5.403], [7.426, 7.683, 5.568], [5.22, 8.229, 10.023], [2.945, 8.053, 11.416], [6.165, 0.413, 10.313], [7.736, 3.729, 10.558], [0.003, 4.905, 6.115], [1.467, 10.311, 6.865], [2.9, 5.617, 5.91], [6.392, 8.9, 7.708], [5.436, 4.038, 5.994], [4.12, 3.998, 12.056], [4.947, 6.591, 12.081], [8.536, 2.196, 10.301], [0.161, 3.307, 5.962], [8.515, 2.015, 5.789], [6.598, 4.952, 11.051], [1.741, 10.246, 12.221], [0.388, 1.302, 10.631], [3.02, 2.401, 10.086], [6.705, 1.076, 14.472], [6.105, 1.552, 9.116], [7.073, 1.446, 6.22], [10.377, 5.223, 7.714], [4.625, 1.343, 8.418], [3.629, 8.592, 6.074], [8.728, 4.81, 9.722], [6.535, 8.962, 6.069], [9.963, 1.967, 6.492], [4.356, 5.309, 8.333], [2.019, 2.394, 12.458], [9.2, 5.596, 5.394], [3.436, 2.579, 11.656], [3.128, 10.262, 10.016], [4.554, 8.061, 11.455], [9.449, 10.173, 9.187], [1.372, 5.433, 5.442], [4.016, 4.548, 5.322], [2.956, 5.472, 7.535], [5.168, 4.098, 7.609], [2.117, 0.875, 7.939], [7.537, 8.965, 16.825], [3.246, 7.139, 5.502], [9.157, 5.873, 8.567], [6.768, 0.606, 12.928], [4.058, 7.699, 24.673], [4.163, 1.335, 20.893], [0.561, 10.513, 24.628], [5.748, 10.476, 20.502], [4.023, 9.34, 20.954], [0.56, 3.893, 23.138], [4.061, 9.145, 23.151], [7.662, 4.236, 20.883], [5.812, 5.308, 22.656], [2.313, 5.485, 20.585], [6.258, 6.662, 16.07], [10.42, 1.066, 13.36], [4.06, 3.892, 23.14], [9.822, 1.577, 19.257], [2.67, 4.549, 18.842], [5.812, 10.558, 22.666], [0.56, 5.258, 24.613], [7.558, 10.512, 24.627], [7.562, 5.26, 24.613], [2.31, 5.307, 22.657], [8.732, 5.764, 14.861], [8.739, 6.777, 17.348], [2.41, 10.537, 20.594], [7.558, 2.455, 24.669], [0.441, 3.162, 17.247], [7.558, 7.699, 24.672], [4.044, 4.01, 20.992], [5.809, 6.555, 24.243], [9.625, 4.692, 16.655], [4.058, 2.453, 24.671], [0.56, 9.146, 23.153], [5.949, 5.052, 17.293], [6.369, 0.114, 17.303], [2.311, 2.778, 22.856], [9.31, 8.032, 22.861], [7.56, 9.146, 23.152], [9.309, 10.558, 22.671], [5.624, 5.312, 20.514], [5.809, 8.032, 22.86], [2.309, 10.559, 22.669], [9.309, 6.553, 24.243], [9.308, 1.311, 24.252], [2.31, 6.554, 24.243], [0.391, 0.602, 16.443], [7.943, 2.835, 19.073], [0.56, 2.455, 24.668], [9.164, 10.494, 20.523], [5.809, 1.307, 24.25], [7.628, 4.085, 17.092], [8.267, 7.673, 15.49], [7.513, 9.396, 21.097], [7.432, 1.35, 20.365], [6.956, 8.04, 13.988], [5.704, 3.758, 19.006], [1.938, 1.952, 19.903], [9.309, 2.78, 22.858], [4.064, 10.511, 24.625], [9.38, 3.402, 15.031], [4.061, 5.258, 24.613], [0.97, 5.514, 16.331], [0.56, 4.172, 21.09], [0.546, 9.766, 21.058], [2.318, 4.174, 16.979], [9.311, 5.307, 22.656], [5.808, 2.779, 22.857], [7.559, 3.894, 23.139], [2.31, 8.033, 22.861], [4.011, 6.489, 20.482], [3.93, 2.562, 19.369], [2.31, 1.309, 24.251], [6.239, 9.175, 18.884], [0.56, 7.699, 24.672], [5.062, 0.938, 18.638], [1.291, 6.218, 13.339], [9.374, 4.436, 18.896], [7.604, 1.501, 17.65], [5.608, 0.452, 15.461], [0.608, 6.494, 20.152], [1.748, 10.276, 18.643], [9.593, 5.38, 20.531], [8.356, 3.751, 12.203], [8.373, 6.849, 20.194], [2.996, 7.992, 17.335], [9.917, 0.199, 14.96], [7.948, 4.069, 13.982], [9.109, 9.205, 18.999], [3.87, 7.294, 14.515], [4.189, 4.644, 16.464], [6.261, 5.071, 13.86], [2.783, 2.23, 17.543], [9.859, 8.846, 14.846], [7.813, 7.918, 18.688], [5.58, 6.792, 14.288], [8.137, 0.578, 15.122], [1.015, 1.488, 18.206], [6.222, 6.349, 18.811]]}, "run_times": ["melt and quench of 2 cells with the learned potential PET-MAD, 64 runs (168 atoms): 2,110 to 6,771 s each on 4 vCPUs (AMD EPYC, Intel Xeon).", "r²SCAN relaxation, 128 runs (168 atoms): 144 to 1,174 s each on 16 vCPUs (AMD EPYC, Intel Xeon).", "HSE06 single point, 4 runs (168 atoms): 467 to 1,101 s each on 16 vCPUs (AMD EPYC)."]}